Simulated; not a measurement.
{"formula": "Co2B2O5", "space_group": "P-1", "property": "band gap and magnetic moments under pressure", "method": {"name": "r²SCAN+U (U = 2.3 eV on Co), from cells of slightly less and more volume with the shape and atoms relaxed, at 0 K", "program": "dft", "known_error": "In our tests of r²SCAN on nine mostly stiff crystals without moments, the gap's dE/d ln V was on average 1.0 eV from the measured one and its dE/dP 7 meV per GPa, though a soft crystal's error per GPa can be many times that, and those tests say nothing of a magnet's slopes."}, "notes": ["The remaining notes are on the crystal's structure and ground state.", "In our tests on oxides, the gap in r²SCAN with a U missed measured ones by 0.5 eV on average, and was about as often too wide as too narrow.", "r²SCAN+U can choose the wrong magnetic order, or give one to a crystal that really has none."], "caution": "Some of these results are doubtful; see the notes after them.", "values": {"gap_slope_with_pressure_meV_per_GPa": -0.9, "gap_slope_with_log_volume_eV": 0.12, "least_direct_gap_slope_with_log_volume_eV": -0.38, "log_moment_slope_with_log_volume": 0.02, "hydrostatic_bulk_modulus_GPa": 131}, "structure": {"cell": {"a": 3.173, "b": 6.168, "c": 9.256, "alpha": 104.41, "beta": 90.57, "gamma": 92.02}, "sites": [["Co", "2i", 0.2284, 0.2175, 0.3593], ["Co", "2i", 0.2633, 0.6278, 0.8996], ["B", "2i", 0.1652, 0.1176, 0.8296], ["B", "2i", 0.1994, 0.6823, 0.354], ["O", "2i", 0.0617, 0.8618, 0.2992], ["O", "2i", 0.2416, 0.4783, 0.2558], ["O", "2i", 0.238, 0.3011, 0.945], ["O", "2i", 0.271, 0.7209, 0.5017], ["O", "2i", 0.2834, 0.9057, 0.8173]], "relaxed_in": "r²SCAN+U (U = 2.3 eV on Co)", "starting_structure": "a measured one from the Crystallography Open Database"}, "ground_state": {"method": "r²SCAN+U", "program": "dft", "energy_above_hull_meV_per_atom": 24, "band_gap_eV": 3.36, "magnetic_order": "antiferromagnetic"}, "notes_on_the_results": {"notes": ["With 2% less and more volume (steps of 0.02 in ln V), and the shape and atoms relaxed, in the same magnetic order, the pressure changes by +2.73 and −2.51 GPa, which is a bulk modulus of 131 GPa. Each 1% of volume changes a by 0.53%, b by 0.25% and c by 0.26%, and the angles too.", "The r²SCAN+U gap changes by −4 meV when squeezed and by +1 meV when stretched, so dE/d ln V is 0.12 eV and dE/dP is −0.9 meV per GPa. The two sides differ, so that slope is rough.", "The least direct gap changes by +7 meV when squeezed and by −8 meV when stretched, so its dE/d ln V is −0.38 eV and its dE/dP is 2.9 meV per GPa.", "The integral of the spin density's size, which is 0.66 μB per atom, changes by −0.04% when squeezed and by +0.04% when stretched, so d ln m/d ln V is 0.02.", "A slope of under 1 eV in the volume is within the method's error, so even its sign is unsure."]}, "run_times": {"this_property": ["r²SCAN+U relaxation in a fixed cell, 9 runs (36 atoms, 120 k-points, spin-polarised): from 83 s (3 steps) to 2.6 min (6 steps) on 16 vCPUs (AMD EPYC), summing to 17 min.", "r²SCAN+U single point with band energies, 3 runs (36 atoms, 120 k-points, bands at 61 k-points, spin-polarised): 46 to 61 s each on 16 vCPUs (AMD EPYC), summing to 2.7 min.", "Together these used 5.2 vCPU-hours."]}}